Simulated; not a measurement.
{"fragment": "TaCp", "formula": "TaC5H5", "abbreviations": {"Cp": "cyclopentadienyl, C5H5"}, "face": "ε-TaN(10-11)", "about": "Part of a network of reactions for the thermal atomic layer deposition of TaN on itself. The slab was cut from the crystal at rev-vdW-DF2's lattice (a = 5.210, c = 2.913 Å), and is 9.2 Å thick, with its lowest 58% of atoms held and N outermost. In rev-vdW-DF2 it had the lowest surface energy of 12 endings with the film's own formula, of 4 low-index faces that aren't polar, each in its smallest cell. In rev-vdW-DF2's tests of this slab with Cl, CO and an adatom, a finer k-mesh than the energies' moved an energy of adsorption by up to 0.02 eV (0.7%), a wider cell (where the site was the same) by 0.006 eV (0.3%), and more held layers by 0.03 eV (1.1%), where the percentages are of those energies' mean size. Vibrations are taken on a rigid slab, so by the reduced mass the stretch of a bond to one of its N, other than H's, can be a quarter or more too low. The film is taken to be this form of the crystal, though it may grow in another, or be amorphous.", "method": "Plane-wave PAW DFT. rev-vdW-DF2 made the structures and vibrations, from starts that learned potentials proposed, and r²SCAN+rVV10, optB88-vdW and RPBE are single points on those structures. optB88-vdW is close kin to rev-vdW-DF2, so their agreement shows little, and RPBE has no dispersion, so it binds large fragments too weakly. A star marks what is adsorbed. Each fragment is alone in its cell on a clean face, where a film that grows is crowded and rough. Energies are electronic, with no zero-point energy unless they say so. The slab is Ta48N48, with its lowest 56 atoms held, in a cell of 1.12 nm² by 25 Å, with a dipole correction. Its k-mesh is 2×2 shifted for structures and 3×3 shifted for energies, which are extrapolated from a Gaussian smearing of 0.2 eV. Each energy had a search for lower electronic states. rev-vdW-DF2's also tested for a magnet, and the other methods have spin only where it found one. Free molecules and solids were relaxed in rev-vdW-DF2 too, in cells and meshes of their own, and each method has one cutoff for them and the slab. Atoms count as bonded within 1.22 times the sum of their covalent radii plus 0.1 Å, and hollows of different stacking aren't told apart. Wavenumbers are with the slab held still, so by the reduced mass the stretch of a bond to one of its atoms is too low, by up to about half where that atom is much the lighter.", "search": "The learned potential PET-MAD relaxed 112 starts, which were made by docking it at random sites. It then tried 96 changes to the lowest. Another learned potential relaxed 144 more starts. DFT relaxed 5 of the proposed structures.", "known_errors": ["Against 9 binding energies of H, O and small molecules on Ru, Rh and Ir, derived from measurements, the mean absolute error was 0.33 eV (29% of the mean size) in rev-vdW-DF2, 0.49 (43%) in r²SCAN+rVV10, 0.33 (29%) in optB88-vdW and 0.29 (25%) in RPBE. In rev-vdW-DF2, all of them were too strong. RPBE's error is mostly that of NH₃ and two alkanes, which it binds too weakly or not at all. In rev-vdW-DF2, 7 differences between them of over 0.2 eV (0.61 on average) were 25% off, and 100% had the right sign. So rev-vdW-DF2 missed our pass mark (0.2 eV and 25%, with differences under 50% off and 85% right in sign). Trends between faces are barely tested. No measured case had a halogen, a precursor or a large ligand, or was on Mo or a compound.", "In all 26 whole reactions that were checked against tabulated enthalpies (of metal halides, carbonyls and RuO₄), all four methods put the way from the gaseous precursor to the film too far uphill, by a mean 1.6 to 1.9 eV a molecule (47% to 57% of the mean size). Their spread doesn't show this error, and how it's shared among the steps is unknown.", "A random 75 early fragments were searched again, about three times as hard and from another seed. In rev-vdW-DF2 that found a state over 0.1 eV lower (3% of a mean formation energy) in 6 of them, by at most 0.8 eV. The larger ones among them had had about 50 to 65 starts on PET-MAD, where later ones have 112."], "first_starts_that_became_something_else_on_PET-MAD": {"TaH(cyclo[CCHCHCHCH])*": 2, "Ta(cyclo[CCHCHCHCH])* + H*": 1}, "formation_energy_eV": {"reaction": "Ta(solid) + 5 CH4(g) → Ta(Cp)* + 7.5 H2(g)", "rev-vdW-DF2": 3.93, "r²SCAN+rVV10": 4.51, "optB88-vdW": 3.89, "RPBE": 5.4, "range": "1.51 eV, 34% of their mean size (0.62 eV without RPBE)", "signs": "agree"}, "in_rev-vdW-DF2": {"bonded": "Ta to 2 N and 4 Ta; C to 1 Ta", "bonds_to_the_slab_Å": {"Ta1–N(s)": [2.03, 2.08], "Ta1–Ta(s)": [2.85, 2.87, 3.04, 3.43], "C2–Ta(s)": [2.67]}, "own_bonds_Å": {"Ta1–C2": 2.31, "Ta1–C4": 2.35, "C2–C4": 1.46, "Ta1–C6": 2.42, "C4–C6": 1.42, "Ta1–C8": 2.41, "C6–C8": 1.43, "Ta1–C10": 2.41, "C2–C10": 1.45, "C8–C10": 1.42}, "bader_charge_e": 0.73, "bader_charges_e": {"Ta1": 1.37, "C2": -0.29, "C4": -0.17, "C6": -0.15, "C8": -0.16, "C10": -0.17}, "work_function_eV": {"clean": 4.28, "with_it": 3.79}, "d_band_centre_of_the_bonded_atoms_when_clean_eV": 0.95, "largest_move_of_a_slab_atom_Å": 0.16, "wavenumbers_cm-1": "46 70 90 111 138 157 295 315 327 575 590 741 760 787 802 821 855 873 942 974 1028 1045 1078 1214 1288 1346 1383 1394 2963 3131 3140 3149 3156", "structure_Å": "Ta1 0.00 0.00 1.00; C2 2.00 0.03 2.15; H3 3.07 -0.03 1.86; C4 1.24 -1.11 2.65; H5 1.55 -2.15 2.55; C6 0.11 -0.61 3.34; H7 -0.68 -1.21 3.79; C8 0.13 0.81 3.26; H9 -0.63 1.48 3.67; C10 1.32 1.22 2.61; H11 1.64 2.24 2.42; Ta(s) -1.73 0.27 -1.28; Ta(s) 0.21 2.87 -0.87; Ta(s) 0.27 -2.39 -0.85; N(s) 0.34 0.84 -0.87; Ta(s) 2.43 0.15 -0.48; N(s) -1.27 -1.33 0.14"}, "run_times": ["a search for a fragment's poses with the learned potential PET-MAD (107 atoms): 915 s on 16 vCPUs (Intel Xeon).", "relaxations with a learned potential, and not DFT (107 atoms): 27 s on one shared H100.", "rev-vdW-DF2 relaxation of a slab, 6 runs (96 to 107 atoms): 72 to 892 s each on 16 vCPUs (AMD EPYC, Intel Xeon).", "rev-vdW-DF2 single point on a slab, with a search for lower electronic states, 3 runs (96 to 107 atoms): 51 to 1,028 s each on 16 vCPUs (AMD EPYC, Intel Xeon).", "r²SCAN+rVV10 single point on a slab, with a search for lower electronic states, 2 runs (96 to 107 atoms): 514 to 869 s each on 16 vCPUs (Intel Xeon).", "optB88-vdW single point on a slab, with a search for lower electronic states, 2 runs (96 to 107 atoms): 78 to 123 s each on 16 vCPUs (AMD EPYC).", "RPBE single point on a slab, with a search for lower electronic states, 2 runs (96 to 107 atoms): 153 to 160 s each on 16 vCPUs (Intel Xeon).", "rev-vdW-DF2 force constants of an adsorbate by finite differences in the DFT code, 2 runs (107 atoms): 682 to 2,110 s each on 16 vCPUs (AMD EPYC, Intel Xeon)."]}